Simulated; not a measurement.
{"formula": "DySBr", "space_group": "Pmmn", "property": "infrared spectrum", "method": {"name": "r²SCAN+rVV10, from the harmonic vibrations at Γ and the Born charges, with the response to a field in r²SCAN", "program": "our DFT code", "known_error": "In our tests of r²SCAN on 200 measured infrared and Raman lines of 41 crystals, half of the frequencies were within 1.6% and nine in ten within 7%, soft ones worst, but no intensity was compared with a measurement; none of those tests used our PAW files with 4f in the core."}, "notes": ["By symmetry, the optical modes are 3Ag + 3B2g + 3B3g, seen in Raman spectra alone; and 2B1u + 2B2u + 2B3u, seen in infrared spectra alone.", "Only a few kinds of bond are examined in naming a mode's motion, so it may also stretch others.", "The lines are at their harmonic, transverse frequencies. Stability away from Γ wasn't calculated. Intensities are areas, averaged over directions and for a mole of the formula as it's written. A relative one has the largest as 100, and is null where symmetry forbids the line. Brackets give the direction of the field that is absorbed. Only the main shares of the kinetic energy are given.", "The remaining notes are on the crystal's structure and ground state.", "Dy is calculated as trivalent, with its 4f electrons held in the core, so their moment and levels are left out. Its PAW file is pslibrary's, regenerated with an added f projector that was set by agreement with VASP.", "The gap in r²SCAN+rVV10 is usually too narrow, but the 4f levels that are left out, above all Pr's and Tb's, can really lie inside a wide gap, and make the real one narrower still."], "values": {"infrared_active_lines": 6, "strongest_line_cm-1": 243, "its_intensity_km_per_mol": 488, "total_intensity_km_per_mol": 934, "highest_polar_longitudinal_frequency_cm-1": 345, "lines": [{"frequency_cm-1": 45, "symmetry": "B2u (∥ b)", "relative_intensity": 2, "raman_active": false, "kinetic_energy": "Br 71%, Dy 26%"}, {"frequency_cm-1": 64, "symmetry": "B2g", "relative_intensity": null, "raman_active": true, "kinetic_energy": "Dy 69%, Br 28%"}, {"frequency_cm-1": 70, "symmetry": "B3g", "relative_intensity": null, "raman_active": true, "kinetic_energy": "Br 99%"}, {"frequency_cm-1": 76, "symmetry": "Ag", "relative_intensity": null, "raman_active": true, "kinetic_energy": "Dy 54%, Br 39%"}, {"frequency_cm-1": 86, "symmetry": "B3g", "relative_intensity": null, "raman_active": true, "kinetic_energy": "Dy 96%"}, {"frequency_cm-1": 127, "symmetry": "B3u (∥ a)", "relative_intensity": 22, "raman_active": false, "kinetic_energy": "Br 69%, Dy 31%", "motion": "stretches Dy–Br"}, {"frequency_cm-1": 136, "symmetry": "B2g", "relative_intensity": null, "raman_active": true, "kinetic_energy": "Br 71%, Dy 29%", "motion": "stretches Dy–Br"}, {"frequency_cm-1": 163, "symmetry": "B1u (∥ c)", "relative_intensity": 9, "raman_active": false, "kinetic_energy": "Br 70%, Dy 29%", "motion": "stretches Dy–Br"}, {"frequency_cm-1": 188, "symmetry": "Ag", "relative_intensity": null, "raman_active": true, "kinetic_energy": "Br 60%, Dy 38%", "motion": "stretches Dy–Br"}, {"frequency_cm-1": 192, "symmetry": "B3u (∥ a)", "relative_intensity": 42, "raman_active": false, "kinetic_energy": "S 88%", "motion": "stretches Dy–S"}, {"frequency_cm-1": 224, "symmetry": "Ag", "relative_intensity": null, "raman_active": true, "kinetic_energy": "S 92%", "motion": "stretches Dy–S"}, {"frequency_cm-1": 225, "symmetry": "B2g", "relative_intensity": null, "raman_active": true, "kinetic_energy": "S 97%", "motion": "stretches Dy–S"}, {"frequency_cm-1": 243, "symmetry": "B2u (∥ b)", "relative_intensity": 100, "raman_active": false, "kinetic_energy": "S 85%", "motion": "stretches Dy–S"}, {"frequency_cm-1": 250, "symmetry": "B1u (∥ c)", "relative_intensity": 15, "raman_active": false, "kinetic_energy": "S 87%", "motion": "stretches Dy–S"}, {"frequency_cm-1": 311, "symmetry": "B3g", "relative_intensity": null, "raman_active": true, "kinetic_energy": "S 97%", "motion": "stretches Dy–S"}]}, "structure": {"origin_choice": 2, "cell": {"a": 4.049, "b": 5.351, "c": 7.995}, "sites": [["Dy", "2a", 0.25, 0.25, 0.1414], ["S", "2b", 0.25, 0.75, 0.0886], ["Br", "2b", 0.25, 0.75, 0.6163]], "relaxed_in": "r²SCAN+rVV10", "starting_structure": "a calculated one from the Materials Project"}, "ground_state": {"method": "r²SCAN+rVV10", "program": "our DFT code", "energy_above_hull_meV_per_atom": 0, "magnetic_order_without_4f_moments": "none"}, "notes_on_the_results": {"notes": ["The Born charges, as means over directions and each element's atoms, are 3.68 for Dy, −2.42 for S and −1.27 for Br. A line's dipole needn't follow from the mean Born charges, since their principal values run from 2.69 to 4.21 for Dy, from −3.59 to −1.34 for S and from −1.89 to −0.56 for Br."]}, "run_times": {"this_property": ["Our DFT code, r²SCAN+rVV10 finite-difference Γ-point phonons with their ground state (6 atoms, 48 k-points): 93 s on 16 vCPUs (AMD EPYC).", "Our DFT code, r²SCAN DFPT permittivity and Born charges with their ground state (6 atoms, 48 k-points, 192-point k-mesh for the field's response in a reduced basis, 576-point k-mesh for the sum of the electric susceptibility): 88 s on 4 vCPUs (AMD EPYC).", "Together these used 31 vCPU-minutes."]}}